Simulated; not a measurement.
{"formula": "Rb3SrMg2F9", "space_group": "P-3m1", "property": "orbital make-up of the electronic states", "method": {"name": "r²SCAN, with Löwdin's projections of the states", "program": "our DFT code", "known_error": "In our tests on 61 crystals, our DFT code and VASP agreed within 0.05 eV on a centre and 1 point on a share nine times in ten, but another choice of orbitals often changes a share by 10 to 60% of itself, and typically moves a centre by 0.1 eV, or by 0.3 for an early metal's d and 0.7 for a metal's p."}, "notes": ["Our DFT code projects the states on free atoms' orbitals, made orthogonal by Löwdin's method, and our own script averages over energy, so counts and shares are approximate.", "A shell's centre is the mean energy of the middle 80% of its filled states, over all its element's atoms, and its marks are the means around their 10% and 90% points. Its count includes its share of the bonds, so a formally empty shell has one too.", "What a shell has below the lowest energy that is counted, as in the 2s bands of N, O and F, is left out, so its count can be short.", "Energies are from the valence-band top, and states are counted down to −12 eV, or −17 for Rb 4p. A shell may have gaps between its marks, so its centre is a mean and needn't be a level. Weight in a distant band can pull a mark far out, and the centre too.", "The shares of the highest filled and the lowest empty state are means over any states that are degenerate with them. Those within 0.3 eV can differ, since a flatter band nearby can outweigh that state.", "The empty d shell of Sr is projected on for the shares, and not for the counts.", "The d shell of Sr is wide enough to take in part of the neighbours' states, so its weight in the filled states can be too high.", "These states are calculated without spin–orbit coupling, which would split Rb 4p.", "The remaining notes are on the crystal's structure and ground state.", "The gap of a halide in r²SCAN is typically 25 to 35% too narrow, by our tests."], "caution": "Some of these results are doubtful; see the notes after them.", "structure": {"cell": {"a": 5.988, "c": 7.463}, "sites": [["Rb", "1a", 0, 0, 0], ["Rb", "2d", "1/3", "2/3", 0.3224], ["Sr", "1b", 0, 0, 0.5], ["Mg", "2d", "1/3", "2/3", 0.8506], ["F", "3e", 0.5, 0, 0], ["F", "6i", 0.1799, 0.8201, 0.6928]], "relaxed_in": "r²SCAN", "starting_structure": "a calculated one from the Alexandria database"}, "values": {"filled_shells": {"Rb 4p": {"electrons_per_atom": 6.0, "centre_eV": -6.9, "lower_mark_eV": -7.1, "upper_mark_eV": -6.6}, "F 2p": {"electrons_per_atom": 5.8, "centre_eV": -0.92, "lower_mark_eV": -2.0, "upper_mark_eV": -0.2}}, "shares_within_0.3_eV_of_the_valence_band_top_percent": {"F 2p": 99, "the rest": 1}, "shares_within_0.3_eV_of_the_conduction_band_bottom_percent": {"Sr 4d": 1, "F 2p": 1, "the rest": 97}, "shares_of_the_highest_filled_state_percent": {"F 2p": 100}, "shares_of_the_lowest_empty_state_percent": {"Sr 4d": 1, "the rest": 99}}, "ground_state": {"method": "r²SCAN", "program": "our DFT code", "energy_above_hull_meV_per_atom": 28, "magnetic_order": "none"}, "notes_on_the_results": {"notes": ["The highest energy at which Rb 4p holds most of the states is −6.50 eV, and the next band begins 3.45 eV above that.", "The rest of the states lies in shells that aren't named, such as most elements' outer s, or in no orbital, as between the atoms. At the conduction-band bottom it is so large that the named shells are a poor description. Most metals' empty p shells aren't projected on, so their neighbours' counts and shares take in part of that weight."]}, "run_times": {"this_property": ["Our DFT code, r²SCAN single point with density of states, 2 runs (15 atoms, 100 k-points, 968-point k-mesh for the density of states): 17 to 19 s each on 16 vCPUs (Intel Xeon).", "Of these, the runs added for the analysis of the shells (methods run: r²SCAN) used 4.5 vCPU-minutes.", "Of these, the runs added for the analysis of the band edges (methods run: r²SCAN) used 5.1 vCPU-minutes.", "A calculation may also rest on runs that weren't added for it."]}}